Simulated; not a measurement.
{"formula": "Ba2YV3O8", "space_group": "Pmmm", "property": "relaxed structure and formation energy", "method": {"name": "r²SCAN+U (U = 1 eV on V)", "program": "dft", "known_error": "On oxides and halides with a U in our tests, it missed measured formation enthalpies by 0.03 eV per atom and volumes by 1% on average. Its competing phases and elements may have used any of our builds. Put on one zero, their energies agreed within 0.13 meV per atom in nine of ten, but about one magnetic run in fifty ended in another state."}, "notes": ["A learned potential took the relaxation's first steps, and DFT finished it. No distortion of lower symmetry was looked for, except any that an order of spins or orbitals brings, so the crystal may be unstable against one.", "The hull is built from a list of measured and predicted phases of these elements, in the same method. Most of those were relaxed by a learned potential and then loosely by DFT, which in a few left the potential's cell as it was.", "The energies of the metals with a U, and of O₂, F₂ and Cl₂, each have a shift that is fitted to measured formation enthalpies.", "A label such as V1 counts that element's sites, in the structure's order.", "The formation energy is relative to bcc Ba, hcp Y (ferromagnetic in r²SCAN, unlike the real metal; the moments lower that metal by about 40 meV per Y atom), V's fitted energy and O₂'s fitted energy.", "The relaxed crystal is itself among the listed phases, one from the Materials Project.", "r²SCAN+U can choose the wrong magnetic order, or give one to a crystal that really has none."], "caution": "Some of these results are doubtful; see the notes after them.", "structure": {"cell": {"a": 3.843, "b": 4.055, "c": 11.725}, "sites": [["Ba", "2q", 0, 0, 0.3347], ["Y", "1a", 0, 0, 0], ["V", "1h", 0.5, 0.5, 0.5], ["V", "2t", 0.5, 0.5, 0.1599], ["O", "1d", 0.5, 0, 0.5], ["O", "1g", 0, 0.5, 0.5], ["O", "2r", 0, 0.5, 0.1144], ["O", "2s", 0.5, 0, 0.1227], ["O", "2t", 0.5, 0.5, 0.3157]], "relaxed_in": "r²SCAN+U (U = 1 eV on V)", "before_relaxation": {"source": "a calculated one from the Materials Project", "space_group": "Cmmm", "cell": {"a": 8.085, "b": 23.974, "c": 3.955}, "sites": [["Ba", "8p", 0.2489, 0.168, 0], ["Y", "4g", 0.2455, 0, 0], ["V", "4j", 0, 0.0802, 0.5], ["V", "4j", 0, 0.2505, 0.5], ["V", "4j", 0, 0.4208, 0.5], ["O", "4f", 0.25, 0.25, 0.5], ["O", "4i", 0, 0.0577, 0], ["O", "4i", 0, 0.2506, 0], ["O", "4i", 0, 0.4425, 0], ["O", "4j", 0, 0.1587, 0.5], ["O", "4j", 0, 0.3424, 0.5], ["O", "8q", 0.2467, 0.0593, 0.5]]}}, "values": {"formation_energy_eV_per_atom": -2.938, "energy_above_hull_meV_per_atom": 38, "band_gap_eV": 0.0, "states_at_fermi_level_per_eV_per_atom": 0.08, "unenhanced_sommerfeld_coefficient_mJ_per_K2_per_mol_of_atoms": 0.18, "density_g_per_cm3": 5.86, "volume_Å3_per_atom": 13.05, "magnetic_order": "antiferromagnetic", "kind_of_order_is_decided_in_this_method": true, "net_moment_μB_per_formula_unit": 0.0, "dimensions_of_bonding": 3, "is_polar": false, "nearest_neighbours_Å": {"V–O": 1.83, "Y–O": 2.4, "Ba–O": 2.73}, "neighbours": {"Ba": "12 O (8 at 2.73 to 2.81 and 4 at 3.14 to 3.28 Å) [BaO₁₂ cuboctahedron]", "Y": "8 O (4 at 2.40 and 4 at 2.43 Å) [YO₈ cube]", "V1": "6 O (2 at 1.92, 2 at 2.03 and 2 at 2.16 Å) [VO₆ octahedron, uneven bonds]", "V2": "5 O (1 at 1.83, 2 at 1.99 and 2 at 2.07 Å) [VO₅ square pyramid]", "O1 and O2": "2 V at 1.92 to 2.03 Å (180° apart) and 4 Ba at 2.73 to 2.81 Å", "O3 and O4": "2 V at 1.99 to 2.07 Å (149 to 156° apart), 2 Y at 2.40 to 2.43 Å and 2 Ba at 3.14 to 3.28 Å", "O5": "2 V at 1.83 and 2.16 Å (180° apart) and 4 Ba at 2.80 Å"}, "shortest_distances_of_other_pairs_Å": {"Y–V": 3.36, "Ba–V": 3.4, "V–V": 3.75, "Ba–Ba": 3.84, "Y–Y": 3.84, "Ba–Y": 3.92}, "lowest_mixture_of_other_formulas": [{"formula": "BaYVO4", "space_group": "Pnma", "share_of_atoms": 0.5, "formation_energy_eV_per_atom": -3.226, "structure_is_by_analogy": true}, {"formula": "Ba3V2O8", "space_group": "R-3m", "share_of_atoms": 0.276, "formation_energy_eV_per_atom": -3.077, "structure_is_from": "the Materials Project"}, {"formula": "BaV10O15", "space_group": "Cmce", "share_of_atoms": 0.201, "formation_energy_eV_per_atom": -2.559, "structure_is_from": "the Materials Project"}, {"formula": "V", "share_of_atoms": 0.023}], "energy_above_that_mixture_meV_per_atom": 38}, "notes_on_the_results": {"notes": ["The states at the Fermi level are averaged over about 0.1 eV. Its bands overlap so little that this average may be what gives it most of them, so they and the Sommerfeld coefficient are only rough.", "The crystal's relaxation began in space group Cmmm with 28 atoms in the primitive cell, and ended within 0.03 Å of the higher symmetry of space group Pmmm.", "Through its 12 O, Ba shares faces with 5 Ba, 1 Y and 8 V, and corners with 8 Ba and 4 Y. Through its 8 O, Y shares faces with 2 Ba, edges with 4 Y and 8 V, and corners with 8 Ba. Through its 6 O, V1 shares faces with 8 Ba, and corners with 6 V (V–O–V 180°). Through its 5 O, V2 shares faces with 4 Ba, edges with 4 Y, and corners with 5 V (V–O–V 149 to 180°).", "Another structure of this formula, one from the Materials Project in space group P4/mmm, lies 1 meV per atom above the crystal, which counts as a tie, and has nearly the same volume.", "The lowest calculated mixture of competing phases rests on the fitted energy of V, with which that metal's compounds are usually off by 0.1 eV for each of its atoms, and seldom by over 0.3. Alloys and other metal-rich compounds of V are left out in r²SCAN+U, and one of them might lower the mixture.", "Occupations of the d shells' natural orbitals, out of 1 for each spin, with U = 1 eV on V: V2, majority 0.99, 0.97, 0.26, 0.21, 0.20 and minority 0.21, 0.20, 0.15, 0.12, 0.09; V1, majority 0.98, 0.96, 0.29, 0.19, 0.18 and minority 0.24, 0.17, 0.13, 0.12, 0.10.", "The electrons with a U may settle in several states, and this is the lowest that a search found in this cell.", "It has no gap, as the valence and conduction bands overlap, by at least 0.03 eV.", "The crystal comes out as a metal with its U, which suits insulators: a U favours moments, and an order of charges or orbitals that would open a gap can be missed."]}, "run_times": {"relaxation_and_ground_state": ["The learned potential PET-OMat, first guess at the structure, which DFT may not use (28 atoms): 8 s on 4 vCPUs (AMD EPYC).", "r²SCAN+U single point, 3 runs (28 atoms): from 21 s (48 k-points, light settings) to 61 s (24 k-points, spin-polarised) on 4 vCPUs (AMD EPYC), summing to 1.9 min.", "r²SCAN+U single point, 30 runs (spin-polarised): from 17 s (28 atoms, 48 k-points, light settings) to 9.1 min (56 atoms, 144 k-points) on 16 vCPUs (AMD EPYC), summing to 29 min.", "r²SCAN+U search for the lowest filling of the orbitals, 2 runs (spin-polarised, light settings): 3.1 min (56 atoms, 6 k-points) and 15 min (28 atoms, 12 k-points) on 4 vCPUs (AMD EPYC).", "r²SCAN+U relaxation, 8 runs (spin-polarised): from 2.3 min (28 atoms, 112 k-points, 4 steps) to 37 min (56 atoms, 64 k-points, 24 steps) on 16 vCPUs (AMD EPYC), summing to 76 min.", "r²SCAN+U single point (28 atoms, 48 k-points, spin-polarised, light settings): 62 s on 16 vCPUs (AMD EPYC).", "r²SCAN+U single point with band energies, 3 runs (28 atoms, 243 k-points, spin-polarised): from 36 s (bands at 8 k-points) to 52 s (bands at 15 k-points) on 16 vCPUs (AMD EPYC), summing to 2.3 min.", "Together these used 30 vCPU-hours."]}}